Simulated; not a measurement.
{"formula": "Na2In2GeS6", "space_group": "Cc", "property": "relaxed structure and ground state", "method": {"name": "r²SCAN", "program": "dft", "in_general": "The crystal is relaxed with density functional theory in a plane-wave PAW code, using r²SCAN, a meta-GGA functional, with spin. DFT starts from a learned potential's guess (PET-MAD or PET-OMat) where that lies near the starting structure, and from the starting structure too where the guess goes far. A few collinear magnetic orders are tried wherever a moment survives, and the relaxation keeps the starting symmetry unless such an order lowers it. All this is at 0 K, for perfectly ordered crystals, without zero-point energy, spin–orbit coupling, a Hubbard U or long-range dispersion forces."}, "values": {"volume_Å3_per_atom": 25.74, "density_g_per_cm3": 3.17, "formation_energy_eV_per_atom": -0.925, "cohesive_energy_eV_per_atom": 3.52, "band_gap_eV": 2.81, "least_direct_gap_eV": 2.81, "magnetic_order": "none"}, "structure": {"cell": {"a": 12.164, "b": 7.928, "c": 12.398, "beta": 108.67}, "sites": [["Na", "4a", 0, 0.0731, 0], ["Na", "4a", 0.2216, 0.2906, 0.6761], ["In", "4a", 0.0438, 0.4166, 0.3164], ["In", "4a", 0.3613, 0.0582, 0.0123], ["Ge", "4a", 0.297, 0.2204, 0.2566], ["S", "4a", 0.0236, 0.2782, 0.486], ["S", "4a", 0.221, -0.0022, 0.8178], ["S", "4a", 0.2224, 0.2393, 0.0699], ["S", "4a", 0.2542, 0.4528, 0.337], ["S", "4a", 0.4219, 0.1972, 0.6311], ["S", "4a", 0.4888, 0.2225, 0.3075]], "relaxed_in": "r²SCAN", "starting_structure": "a measured one from the Crystallography Open Database", "before_relaxation": {"space_group": "Cc", "cell": {"a": 12.165, "b": 7.821, "c": 12.236, "beta": 108.66}, "sites": [["Na", "4a", 0, 0.0716, 0], ["Na", "4a", 0.2191, 0.316, 0.6571], ["In", "4a", 0.0347, 0.4207, 0.3075], ["In", "4a", 0.3517, 0.0651, 0.0025], ["Ge", "4a", 0.2895, 0.2224, 0.2519], ["S", "4a", 0.0154, 0.2778, 0.4767], ["S", "4a", 0.2127, 0.0024, 0.807], ["S", "4a", 0.2176, 0.2513, 0.0634], ["S", "4a", 0.2451, 0.4546, 0.3344], ["S", "4a", 0.4148, 0.1922, 0.6213], ["S", "4a", 0.4804, 0.2276, 0.3013]]}}, "measured": ["Measured at an unlisted temperature: a = 12.165 Å, b = 7.821 Å, c = 12.236 Å and β = 108.66° (Yohannan and Vidyasagar, Journal of Solid State Chemistry, 2016; COD 1561503). The relaxed volume is 2.7% larger. In the measured cell, the relaxed fractional coordinates put every atom within 0.26 Å of its measured place."], "notes_on_the_results": {"notes": ["Relaxed Na₂In₂GeS₆: space group Cc, 22 atoms in the primitive cell, 25.74 Å³ per atom, 3.17 g/cm³", "Neighbours: Na1 has 5 S at 2.80 to 3.03 Å [distorted NaS₅ trigonal bipyramid]. Na2 has 4 S at 2.77 to 2.91 Å [NaS₄, with angles of 95 to 121°]. In1 and In2 have 4 S at 2.45 to 2.51 Å [InS₄ tetrahedron, angles 94 to 116°]. Ge has 4 S (1 at 2.20, 2 at 2.21 and 1 at 2.23 Å) [GeS₄ tetrahedron, angles 104 to 115°]. S1 and S5 have 2 In at 2.45 to 2.47 Å (101 to 103° apart) and 2 Na at 2.77 to 2.81 Å. S2, S3 and S6 have 1 Ge at 2.20 to 2.21 Å, 1 In at 2.49 to 2.51 Å (Ge–S–In 100 to 104°) and 1 Na at 2.85 to 2.91 Å. S4 has 1 Ge at 2.23 Å, 1 In at 2.51 Å and 2 Na at 2.79 and 3.03 Å. The shortest In–Ge distance is 3.60 Å, Na–Ge 3.62 Å, In–In 3.79 Å and Na–In 3.94 Å.", "DFT ends in this structure both from the starting structure and from a learned potential's guess.", "Formation energy: −0.925 eV per atom, from bcc Na (space group Im-3m), tetragonal In (space group I4/mmm), Ge (space group Fd-3m) and orthorhombic S₈ (space group Fddd).", "Magnetism: no moments survive from a start with parallel spins.", "Band gap (r²SCAN): 2.81 eV, direct, at Γ."]}, "run_times": {"this_calculation": ["The learned potential PET-MAD, first guess at the structure, which DFT may not use (22 atoms): 15 s on 4 vCPUs (AMD EPYC).", "r²SCAN single point, 3 runs (22 atoms): from 10 s (75 k-points) to 13 s (24 k-points, spin-polarised) on 16 vCPUs, summing to 36 s.", "r²SCAN relaxation, 2 runs (22 atoms): 12 s (24 k-points, 5 steps) and 13 s (15 k-points, 8 steps) on 16 vCPUs.", "r²SCAN single point with band energies (22 atoms, 24 k-points, bands at 50 k-points): 49 s on 16 vCPUs (Intel Xeon).", "r²SCAN single point with band energies (22 atoms, 24 k-points, bands at 5 k-points): 31 s on 4 vCPUs (Intel Xeon).", "Together these used 32 vCPU-minutes."]}}